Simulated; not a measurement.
{"formula": "Sc4AgZnAl2", "space_group": "R-3m", "property": "plasma frequency and Fermi velocity", "method": {"name": "r²SCAN", "program": "The DFT code and BoltzTraP2 26.3.1", "known_error": "In our tests on 28 metals, its plasma frequencies missed the measured ones by 13% in the median and were mostly too high, most of all in the magnets Fe and FeSn, at 1.7 and 2.6 times the measured."}, "notes": ["BoltzTraP2 interpolated the bands from 396 irreducible k-points. The sums over the Fermi surface are at 300 K, without spin–orbit coupling. The plasma frequency is Drude's, unscreened. All electrons are taken to have one mean free path λ, which isn't calculated. Correlations that make electrons heavier are left out."], "structure": {"cell": {"a": 4.792, "c": 23.482}, "sites": [["Sc", "6c", 0, 0, 0.1264], ["Sc", "6c", 0, 0, 0.3765], ["Ag", "3a", 0, 0, 0], ["Zn", "3b", 0, 0, 0.5], ["Al", "6c", 0, 0, 0.2506]], "relaxed_in": "r²SCAN", "starting_structure": "a calculated one from the Alexandria database"}, "values": {"plasma_frequency_eV": 3.16, "rms_fermi_velocity_1e5_m_per_s": 3.36, "resistivity_times_mean_free_path_1e-16_ohm_m2": 17.9, "lowest_plasma_frequency_eV": 3.15, "highest_plasma_frequency_eV": 3.17, "resistivity_times_mean_free_path_along_best_axis_1e-16_ohm_m2": 17.8, "resistivity_times_mean_free_path_along_worst_axis_1e-16_ohm_m2": 18.2}, "ground_state": {"method": "r²SCAN", "program": "dft", "energy_above_hull_meV_per_atom": 7, "magnetic_order": "none"}, "notes_on_the_results": {"notes": ["The plasma frequency is 3.17 eV in the ab plane and 3.15 along c, with a root mean square of 3.16. On their own k-mesh, these sums have 0.66 states per eV and atom at the Fermi level.", "The resistivity times λ is 17.8 × 10⁻¹⁶ Ω m² in the ab plane and 18.2 along c, with a harmonic mean of 17.9."]}, "run_times": {"this_property": ["r²SCAN single point with band energies, 2 runs (8 atoms, 256 k-points): 13 s (bands at 58 k-points) and 17 s (bands at 144 k-points) on 4 vCPUs (AMD EPYC).", "r²SCAN single point with band energies, 3 runs (8 atoms, 256 k-points): from 9 s (bands at 396 k-points) to 12 s (bands at 320 k-points) on 16 vCPUs (AMD EPYC), summing to 32 s.", "BoltzTraP2, band interpolation and Boltzmann transport, 3 runs (8 atoms, 5 bands): from 3 s (58 irreducible k-points) to 4 s (396 irreducible k-points) on 4 vCPUs (AMD EPYC), summing to 11 s.", "Together these used 11 vCPU-minutes."]}}